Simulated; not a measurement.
{"formula": "Cu2OF2", "space_group": "Ibam", "property": "relaxed structure and formation energy", "method": {"name": "r²SCAN", "program": "dft", "known_error": "On oxides and halides in our tests, it missed measured formation enthalpies by 0.07 eV per atom and volumes by 1% on average. Its competing phases and elements may have used any of our builds. Put on one zero, their energies agreed within 0.13 meV per atom in nine of ten, but about one magnetic run in fifty ended in another state."}, "notes": ["The hull is built from a list of measured and predicted phases of these elements, in the same method. Most of those were relaxed by a learned potential and then loosely by DFT, which in a few left the potential's cell as it was.", "In our tests the cohesive energies of 22 transition metals missed by 0.4 eV per atom on average, and a compound carries its elements' errors in proportion.", "The formation energy is relative to fcc Cu, O₂ molecules and F₂ molecules.", "Without a U, r²SCAN can turn an insulating oxide or halide with moments into a metal.", "r²SCAN can give a metal moments that are too large, or that the real one lacks, and can choose the wrong order."], "caution": "Some of these results are doubtful; see the notes after them.", "values": {"formation_energy_eV_per_atom": -1.202, "energy_above_hull_meV_per_atom": 213, "cohesive_energy_eV_per_atom": 3.68, "band_gap_eV": 0.0, "states_at_fermi_level_per_eV_per_atom": 0.29, "unenhanced_sommerfeld_coefficient_mJ_per_K2_per_mol_of_atoms": 0.68, "density_g_per_cm3": 5.47, "volume_Å3_per_atom": 11.0, "magnetic_order": "ferromagnetic", "kind_of_order_is_decided_in_this_method": true, "net_moment_μB_per_formula_unit": 2.0, "dimensions_of_bonding": 3, "is_polar": false, "nearest_neighbours_Å": {"Cu–O": 1.92, "Cu–F": 1.95}, "neighbours": {"Cu": "2 O at 1.92 Å and 3 F (1 at 1.95, 1 at 2.06 and 1 at 2.42 Å) [2 more F at 2.80 Å]", "O": "4 Cu at 1.92 Å", "F": "3 Cu (1 at 1.95, 1 at 2.06 and 1 at 2.42 Å, the nearest two 123° apart)"}, "shortest_distances_of_other_pairs_Å": {"Cu–Cu": 2.85}, "lowest_mixture_of_other_formulas": [{"formula": "CuF2", "space_group": "P2_1/c", "share_of_atoms": 0.6, "formation_energy_eV_per_atom": -1.833, "structure_is_from": "the Materials Project"}, {"formula": "CuO", "space_group": "C2/c", "share_of_atoms": 0.4, "formation_energy_eV_per_atom": -0.771, "structure_is_from": "the Materials Project"}], "energy_above_that_mixture_meV_per_atom": 206}, "structure": {"cell": {"a": 5.128, "b": 8.326, "c": 5.154}, "sites": [["Cu", "8j", 0.2205, 0.1042, 0], ["O", "4a", 0, 0, 0.25], ["F", "8j", 0.09, 0.338, 0]], "relaxed_in": "r²SCAN", "before_relaxation": {"source": "a calculated one from the Open Quantum Materials Database", "space_group": "Ibam", "cell": {"a": 4.983, "b": 8.894, "c": 4.468}, "sites": [["Cu", "8j", 0.2338, 0.1117, 0], ["O", "4a", 0, 0, 0.25], ["F", "8j", 0.1248, 0.3373, 0]]}}, "notes_on_the_results": {"notes": ["DFT took every step of the relaxation. Its relaxation looked for no distortion of lower symmetry, except any that an order of spins or orbitals brings. A separate calculation of its harmonic phonons, in the same method, gave an imaginary mode. That may mean that the crystal would distort at 0 K, but in a metal or a magnet it can also be only an error of that calculation. These values are for the structure as given.", "The states at the Fermi level are averaged over about 0.1 eV. Its bands overlap so little that this average may be what gives it most of them, so they and the Sommerfeld coefficient are only rough.", "Through its 2 O and 3 F, Cu shares edges with 2 Cu, and corners with 8 Cu (Cu–O/F–Cu 108 to 137°).", "The crystal lies 213 meV per atom above another structure of this formula, one from our own calculations in space group C2/c. That structure has a formation energy of −1.414 eV per atom and 11.1 Å³ per atom, and is listed with 10 atoms in its primitive cell. On its own mesh of k-points, that structure's gap is 1.2 eV in r²SCAN (a full calculation may find another magnetic order, and a gap that differs by about 1 eV).", "The gap depends on the magnetic order: on the k-points of the final runs in r²SCAN, an order with opposed spins at +6.9 meV per Cu has a gap of about 0.5 eV, where the given order has none.", "It has no gap, as the valence and conduction bands overlap, by at least 0.18 eV."]}, "run_times": {"relaxation_and_ground_state": ["The learned potential PET-MAD, first guess at the structure, which DFT may not use (10 atoms): 13 s on 4 vCPUs (Intel Xeon).", "r²SCAN single point, 16 runs (10 atoms): from 9 s (288 k-points, light settings) to 22 s (288 k-points, spin-polarised, light settings) on 4 vCPUs (AMD EPYC), summing to 4.0 min.", "r²SCAN single point, 21 runs (spin-polarised): from 7 s (10 atoms, 288 k-points, light settings) to 22 s (20 atoms, 400 k-points) on 16 vCPUs (AMD EPYC), summing to 4.2 min.", "r²SCAN relaxation, 9 runs (spin-polarised): from 6 s (10 atoms, 128 k-points, 2 steps) to 24 s (20 atoms, 180 k-points, 7 steps) on 16 vCPUs (AMD EPYC), summing to 2.2 min.", "r²SCAN single point (10 atoms, 75 k-points, spin-polarised): 9 s on 4 vCPUs (AMD EPYC).", "r²SCAN relaxation, 2 runs (10 atoms, spin-polarised): 6 s (384 k-points, 2 steps) and 15 s (360 k-points, 7 steps) on 16 vCPUs (AMD EPYC).", "r²SCAN single point with band energies, 5 runs (10 atoms, 784 k-points, spin-polarised): from 12 s (bands at 11 k-points) to 32 s (bands at 513 k-points) on 16 vCPUs (AMD EPYC), summing to 1.7 min.", "Together these used 2.6 vCPU-hours."]}}